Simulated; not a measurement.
{"formula": "NiMnS4", "space_group": "Imma", "property": "magnetic ground state among collinear orders", "method": {"name": "r²SCAN", "program": "dft", "known_error": "On metals of V to Ni other than oxides and halides in our tests, it told rightly whether a magnet has a net moment or is an antiferromagnet in 82 of 96, made strong magnets' net moments 14% too large on average, and gave moments to 13 of 22 that have no magnetic order. Its competing phases and elements may have used any of our builds. Put on one zero, their energies agreed within 0.13 meV per atom in nine of ten, but about one magnetic run in fifty ended in another state."}, "notes": ["The moments are spins alone, and a site's is that within a sphere whose radius is about 0.4 of its atom's shortest bond.", "A label such as S1 counts that element's sites, in the structure's order.", "Plain r²SCAN's moments in the antiferromagnetic metals that we tested were about right where the measured ones are large, but 1 to 2 μB too high where those are about 2 μB or less. Plain r²SCAN also gives moments, small or large, to many metals that have no magnetic order."], "caution": "Some of these results are doubtful; see the notes after them.", "values": {"magnetic_order": "antiferromagnetic", "kind_of_order_is_decided_in_this_method": true, "net_moment_μB_per_formula_unit": 0.0, "site_moments_μB": {"Mn": [2.94, -2.94], "S1": [0.09, -0.09], "S2": [0.09, -0.09]}, "list_of_orders": [{"order": "the ground state's order (spins opposed in none of the Mn–Mn pairs at 3.35 Å and all at 5.82 Å)", "energy_meV_per_magnetic_atom": -29}, {"order": "spins opposed in none of the Mn–Mn pairs at 3.35 Å and half at 5.82 Å", "energy_meV_per_magnetic_atom": -17.3}, {"order": "spins opposed in half of the Mn–Mn pairs at 3.35 Å and half at 5.82 Å", "energy_meV_per_magnetic_atom": -11.7}, {"order": "parallel spins", "energy_meV_per_magnetic_atom": 0}, {"order": "spins opposed in all of the Mn–Mn pairs at 3.35 Å and none at 5.82 Å", "energy_meV_per_magnetic_atom": 2.1}]}, "structure": {"cell": {"a": 6.705, "b": 6.755, "c": 9.471}, "sites": [["Ni", "4a", 0, 0, 0], ["Mn", "4c", 0.25, 0.25, 0.25], ["S", "8h", 0, 0.0106, 0.2408], ["S", "8i", 0.2257, 0.25, 0.0051]], "relaxed_in": "r²SCAN", "starting_structure": "a calculated one from the Alexandria database"}, "ground_state": {"method": "r²SCAN", "program": "dft", "energy_above_hull_meV_per_atom": 80}, "notes_on_the_results": {"notes": ["By their coarse meshes of k-points, the list's energies can be several meV off.", "Spins are parallel out to 3.35 Å, and opposed in all of the Mn–Mn pairs at 5.82 Å and in 4/5 at 6.71 Å. The spins form alternating (001) layers, 4.7 Å apart.", "This is the lowest state found from 13 collinear starts. The list's distances and energies, per Mn, are from rougher runs with fewer k-points, on the structure relaxed from parallel spins. With the full k-points, and relaxed only where that promised a gain, this state lies 29 meV per Mn below parallel spins. Relaxing this order promised next to no gain, so its structure is the one to which the parallel start relaxed. The list leaves out further states, from +12.2 up.", "The ground state's bands, in r²SCAN, touch or overlap only slightly, and that functional can close a real gap."]}}